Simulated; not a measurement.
{"formula": "Na2MnCl6", "space_group": "R-3", "property": "magnetic ground state among collinear orders", "method": {"name": "r²SCAN+U+rVV10 (U = 1.7 eV on Mn)", "program": "dft", "known_error": "On oxides and halides with a U in our tests, it told rightly whether a magnet has a net moment or is an antiferromagnet in 158 of 184, missed measured ordered moments by 0.3 μB on average, and gave an order to 10 of 11 that really have none. Its competing phases and elements may have used any of our builds. Put on one zero, their energies agreed within 0.13 meV per atom in nine of ten, but about one magnetic run in fifty ended in another state."}, "notes": ["The moments are spins alone, and a site's is that within a sphere whose radius is about 0.4 of its atom's shortest bond.", "In our tests on five chlorides and bromides, the gap in r²SCAN with a U was up to 1.5 eV too narrow."], "caution": "Some of these results are doubtful; see the notes after them.", "structure": {"cell": {"a": 6.613, "c": 16.183}, "sites": [["Na", "6c", 0, 0, 0.299], ["Mn", "3a", 0, 0, 0], ["Cl", "18f", 0.0541, 0.307, 0.0818]], "relaxed_in": "r²SCAN+U+rVV10 (U = 1.7 eV on Mn)", "starting_structure": "a calculated one, made by putting other elements into a structure from the Materials Project or the Crystallography Open Database and relaxing it with the learned potential PET-OMat"}, "values": {"magnetic_order": "ferromagnetic", "kind_of_order_is_decided_in_this_method": true, "net_moment_μB_per_formula_unit": 3.0, "magnetisation_T": 0.17, "site_moments_μB": {"Mn": 3.19, "Cl": -0.06}, "list_of_orders": [{"order": "parallel spins", "energy_meV_per_magnetic_atom": 0}, {"order": "spins opposed in 1/3 of the Mn–Mn pairs at 6.61 Å", "energy_meV_per_magnetic_atom": 1.1}, {"order": "spins opposed in half of the Mn–Mn pairs at 6.61 Å", "energy_meV_per_magnetic_atom": 1.3}, {"order": "spins opposed in 2/3 of the Mn–Mn pairs at 6.61 Å", "energy_meV_per_magnetic_atom": 2.0}]}, "ground_state": {"method": "r²SCAN+U+rVV10", "program": "dft", "energy_above_hull_meV_per_atom": 14}, "notes_on_the_results": {"notes": ["By their coarse meshes of k-points, the list's energies can be several meV off.", "The crystal lies 14 meV per atom above another structure of this formula, one from Alexandria in space group P2_1/c.", "This is the lowest state found from nine collinear starts. The list's distances and energies, per Mn, are from rougher runs with fewer k-points, on the structure relaxed from parallel spins. With the full k-points, and relaxed only where that promised a gain, the best other state of short period (spins opposed in half of the pairs at 6.61 Å) lies 1.3 meV per Mn higher. An order that turns over less often, as with two layers up and two down, or unevenly, as with one spin in four, lies closer to parallel spins, at +1.1 meV per Mn with the full k-points, but isn't counted as the best other state."]}}